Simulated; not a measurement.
{"material": "amorphous Ta₁O₂.₁₄N₀.₂₄ on Ga₂AsSb", "family": "amorphous insulators on silicon, germanium and other cubic channels", "design": {"channel": "Ga2AsSb", "host": "Ta", "guest": null, "share": 0.3, "nitrogen": 0.1}, "what": "one periodic stack of amorphous Ta₁O₂.₁₄N₀.₂₄ and Ga₂AsSb(001), with two interfaces", "formula": "Ga48Ta41As20N11O98Sb20", "method": "A stack is periodic, with two abrupt interfaces on Ga₂AsSb(001), and has no native oxide, interlayer, hydrogen or fixed charge. Both of the channel's faces end in Ga. The insulator has just enough extra anions to take the electrons of the faces' cut bonds. The channel is an unstrained, ordered cell of eight atoms, and not a random alloy. The insulator was melted and quenched between the faces by the learned potential PET-MAD, with every mass set to 25 u, under restraints that keep the channel whole, its back bonds free of anions, the anions apart and the film unpolarised. Then r²SCAN relaxed it for up to about eight steps at one k-point, with the channel's inner planes held, and lined up the two sides by the potentials at their atoms. The insulator's edges are medians over 6 cells of the glass alone, which PET-MAD quenched and r²SCAN relaxed. They are from PBE0 with 1/ε∞ of exact exchange, in one snapshot of PET-MAD's zero-point and 300 K vibrations. The channel's edges are HSE06's at r²SCAN's lattice, with the valence edge raised as spin–orbit coupling raises r²SCAN's. The code is our DFT code, but for the channel's lattice and spin–orbit shift and the glass's ε∞, which are VASP's.", "check_against_measurements": {"summary": "This method failed its check, against internal photoemission from one group on 12 channels and photoemission from seven groups on silicon. Between channels, a change in the insulator's conduction edge over the channel's valence edge was 0.68 eV off (root mean square), where 0.5 was allowed and predicting no change gives 0.70. A change of insulator was 0.69 eV off for electrons, against 0.64, and 0.87 for holes, against 0.92. Without silica, both were about twice as far off as predicting no change. Against internal photoemission, the conduction edges of insulators other than silica lay 0.5 eV too low on silicon, on average, and 0.5 eV too high on germanium. Barriers for holes were 0.7 eV too high on average, and Al₂O₃'s and HfO₂'s on silicon 0.9 to 2.3 eV too high. Nine of the alloy channels weren't compared, SiGe among them. The channel's gap, which the barrier for electrons subtracts, is unchecked, as are the density, the permittivity and the bonds.", "properties": {}}, "caveats": ["The potential feels no long-range field, and it sets where the ions near the interface end up, and so the interface's dipole. Melting eight pairs again in r²SCAN moved their mean barriers by up to 0.7 eV, and the standard errors leave that out.", "A stack has a gap if r²SCAN gives it over 0.3 eV at its one k-point. The others are averaged in, and the mean is unsound if they are the majority.", "By our own rule, a cell is partly crystallised if its cations' strongest Bragg peak is over half a perfect crystal's. Glassy ones have 0.15 to 0.4 of it, and some lie between.", "The hybrid's gaps of these glasses can miss those of real films by about 2 eV either way. Silica's is 9.9 eV against a measured 8.9 (Afanas'ev and Stesmans, 2000)."], "this_stack": {"electron_barrier_ev": 1.115, "hole_barrier_ev": 3.262, "r2scan_gap_at_one_k_point_ev": 0.956}, "mean_of_all_stacks": {"electron_barrier_ev": 1.394, "hole_barrier_ev": 2.983, "percent_with_a_gap": 100.0}, "partly_crystallised": false, "strongest_bragg_peak_of_the_cations": 0.242, "mean_atom_of_the_channel_faces": {"bonds_to_insulator_anions": 2.0, "bonds_to_insulator_cations": 0.0, "bonds_along_the_face": 0.0, "share_with_under_four_bonds": 0.125}, "largest_force_left_ev_angstrom": 0.129, "quench_ps": 13.8, "structure_from_learned_potential": {"lattice_angstrom": [[11.814, 0.0, 0.0], [0.0, 11.814, 0.0], [0.0, 0.0, 32.418]], "sites_fractional": [["Ga", 0.0268, 0.0148, 0.4484], ["Ga", 0.2218, 0.221, 0.4546], ["Ga", 0.0561, 0.4464, 0.4821], ["Ga", 0.2625, 0.8044, 0.4607], ["Ga", 0.5022, 0.9505, 0.4509], ["Ga", 0.7416, 0.2892, 0.4557], ["Ga", 0.5309, 0.5249, 0.4555], ["Ga", 0.8028, 0.7896, 0.4473], ["As", 0.1265, 0.3739, 0.4134], ["Sb", 0.3876, 0.1201, 0.4141], ["As", 0.1373, 0.8868, 0.4055], ["Sb", 0.374, 0.6418, 0.4156], ["As", 0.621, 0.3879, 0.4072], ["Sb", 0.8672, 0.1404, 0.4138], ["As", 0.6403, 0.8682, 0.4049], ["Sb", 0.9066, 0.6173, 0.4143], ["Ga", 0.0083, 0.2558, 0.366], ["Ga", 0.2518, 0.0105, 0.3633], ["Ga", 0.0133, 0.7522, 0.3649], ["Ga", 0.2477, 0.5063, 0.3681], ["Ga", 0.5082, 0.2494, 0.365], ["Ga", 0.743, 0.008, 0.3641], ["Ga", 0.5103, 0.7469, 0.3641], ["Ga", 0.7548, 0.5171, 0.3658], ["As", 0.125, 0.125, 0.3189], ["Sb", 0.375, 0.375, 0.3189], ["As", 0.125, 0.625, 0.3189], ["Sb", 0.375, 0.875, 0.3189], ["As", 0.625, 0.125, 0.3189], ["Sb", 0.875, 0.375, 0.3189], ["As", 0.625, 0.625, 0.3189], ["Sb", 0.875, 0.875, 0.3189], ["Ga", 0.0087, 0.0, 0.2733], ["Ga", 0.2413, 0.25, 0.2733], ["Ga", 0.0087, 0.5, 0.2733], ["Ga", 0.2413, 0.75, 0.2733], ["Ga", 0.5087, 0.0, 0.2733], ["Ga", 0.7413, 0.25, 0.2733], ["Ga", 0.5087, 0.5, 0.2733], ["Ga", 0.7413, 0.75, 0.2733], ["As", 0.125, 0.375, 0.2278], ["Sb", 0.375, 0.125, 0.2278], ["As", 0.125, 0.875, 0.2278], ["Sb", 0.375, 0.625, 0.2278], ["As", 0.625, 0.375, 0.2278], ["Sb", 0.875, 0.125, 0.2278], ["As", 0.625, 0.875, 0.2278], ["Sb", 0.875, 0.625, 0.2278], ["Ga", 0.0087, 0.25, 0.1822], ["Ga", 0.2413, 0.0, 0.1822], ["Ga", 0.0087, 0.75, 0.1822], ["Ga", 0.2413, 0.5, 0.1822], ["Ga", 0.5087, 0.25, 0.1822], ["Ga", 0.7413, 0.0, 0.1822], ["Ga", 0.5087, 0.75, 0.1822], ["Ga", 0.7413, 0.5, 0.1822], ["As", 0.125, 0.125, 0.1367], ["Sb", 0.375, 0.375, 0.1367], ["As", 0.125, 0.625, 0.1367], ["Sb", 0.375, 0.875, 0.1367], ["As", 0.625, 0.125, 0.1367], ["Sb", 0.875, 0.375, 0.1367], ["As", 0.625, 0.625, 0.1367], ["Sb", 0.875, 0.875, 0.1367], ["Ga", 0.0005, 0.0115, 0.0878], ["Ga", 0.2359, 0.2469, 0.0916], ["Ga", 0.009, 0.5023, 0.0904], ["Ga", 0.228, 0.7555, 0.0919], ["Ga", 0.5072, 0.0093, 0.0906], ["Ga", 0.7428, 0.2427, 0.0905], ["Ga", 0.5007, 0.5133, 0.0949], ["Ga", 0.7423, 0.749, 0.0906], ["As", 0.1112, 0.3624, 0.0476], ["Sb", 0.3698, 0.1302, 0.0438], ["As", 0.1173, 0.874, 0.0424], ["Sb", 0.3523, 0.619, 0.0503], ["As", 0.6111, 0.382, 0.0553], ["Sb", 0.8504, 0.1086, 0.0398], ["As", 0.6316, 0.8843, 0.0485], ["Sb", 0.8734, 0.6238, 0.0421], ["Ga", 0.9557, 0.2682, 0.001], ["Ga", 0.2605, 0.9757, 0.0007], ["Ga", 0.9727, 0.777, 0.9939], ["Ga", 0.2523, 0.4606, 0.006], ["Ga", 0.4708, 0.3035, 0.0074], ["Ga", 0.7339, 0.9265, 0.9794], ["Ga", 0.4854, 0.7668, 0.0194], ["Ga", 0.745, 0.4646, 0.0085], ["N", 0.6189, 0.8421, 0.9449], ["O", 0.2647, 0.6394, 0.6663], ["Ta", 0.8361, 0.4944, 0.8085], ["Ta", 0.6054, 0.0095, 0.5495], ["Ta", 0.7857, 0.5833, 0.6146], ["O", 0.7355, 0.2265, 0.6981], ["O", 0.0537, 0.7964, 0.6506], ["Ta", 0.7441, 0.2652, 0.574], ["O", 0.8817, 0.2181, 0.5564], ["Ta", 0.3171, 0.0627, 0.5839], ["O", 0.0253, 0.0179, 0.8943], ["O", 0.1306, 0.7388, 0.7724], ["O", 0.4385, 0.0259, 0.5518], ["O", 0.7641, 0.9723, 0.5573], ["Ta", 0.0779, 0.5469, 0.925], ["O", 0.8317, 0.8754, 0.8756], ["O", 0.2635, 0.221, 0.9143], ["O", 0.1991, 0.0242, 0.952], ["O", 0.9598, 0.8885, 0.7222], ["Ta", 0.9313, 0.995, 0.8472], ["O", 0.8471, 0.9365, 0.7963], ["Ta", 0.4129, 0.6646, 0.8735], ["Ta", 0.7746, 0.507, 0.5204], ["O", 0.1739, 0.4229, 0.904], ["O", 0.1458, 0.5448, 0.9753], ["O", 0.5893, 0.247, 0.9775], ["Ta", 0.3563, 0.3535, 0.9155], ["O", 0.2751, 0.1442, 0.7032], ["O", 0.6926, 0.7013, 0.6332], ["O", 0.2235, 0.9277, 0.5857], ["N", 0.8311, 0.4294, 0.7413], ["N", 0.5961, 0.937, 0.7991], ["N", 0.3575, 0.52, 0.8835], ["O", 0.0137, 0.7016, 0.932], ["O", 0.485, 0.4531, 0.7942], ["O", 0.1856, 0.5097, 0.5062], ["O", 0.7513, 0.1634, 0.6204], ["O", 0.6708, 0.5566, 0.4816], ["O", 0.4847, 0.7458, 0.6562], ["O", 0.6356, 0.113, 0.8676], ["O", 0.2246, 0.5775, 0.8049], ["Ta", 0.4451, 0.2883, 0.8035], ["O", 0.3946, 0.8843, 0.9877], ["Ta", 0.6259, 0.8457, 0.6496], ["O", 0.6112, 0.8231, 0.7139], ["O", 0.2886, 0.7679, 0.8496], ["O", 0.3923, 0.8732, 0.4748], ["Ta", 0.3135, 0.4303, 0.5231], ["O", 0.4855, 0.6815, 0.8179], ["O", 0.1966, 0.4502, 0.7386], ["Ta", 0.4438, 0.3441, 0.6195], ["O", 0.4907, 0.0575, 0.9351], ["O", 0.6834, 0.5009, 0.9534], ["Ta", 0.9096, 0.8005, 0.6782], ["O", 0.1997, 0.1279, 0.5522], ["O", 0.3728, 0.2893, 0.7536], ["O", 0.7486, 0.0297, 0.7342], ["O", 0.9202, 0.6446, 0.6326], ["Ta", 0.8761, 0.2903, 0.7116], ["O", 0.6967, 0.5701, 0.7802], ["O", 0.3265, 0.338, 0.8392], ["O", 0.1688, 0.676, 0.59], ["O", 0.2258, 0.3334, 0.6651], ["O", 0.854, 0.1356, 0.8466], ["Ta", 0.7649, 0.0791, 0.67], ["O", 0.4604, 0.9126, 0.8735], ["O", 0.6368, 0.1646, 0.5482], ["O", 0.3743, 0.0161, 0.6398], ["Ta", 0.6381, 0.6744, 0.9399], ["O", 0.4467, 0.4842, 0.5014], ["N", 0.7939, 0.8995, 0.657], ["Ta", 0.1512, 0.7269, 0.8298], ["O", 0.9102, 0.1929, 0.7601], ["O", 0.0503, 0.3159, 0.5137], ["Ta", 0.786, 0.4221, 0.9174], ["Ta", 0.8772, 0.8994, 0.5269], ["O", 0.0315, 0.8136, 0.8521], ["Ta", 0.8991, 0.7389, 0.8863], ["Ta", 0.5248, 0.5892, 0.7744], ["Ta", 0.6185, 0.1649, 0.931], ["O", 0.4769, 0.2474, 0.6688], ["O", 0.0984, 0.3841, 0.8222], ["O", 0.7795, 0.7907, 0.5034], ["Ta", 0.1139, 0.6424, 0.6435], ["N", 0.1781, 0.7909, 0.508], ["O", 0.6112, 0.2758, 0.8114], ["Ta", 0.1237, 0.1346, 0.9192], ["O", 0.1433, 0.2325, 0.7725], ["Ta", 0.0205, 0.229, 0.8123], ["Ta", 0.7448, 0.5507, 0.7159], ["Ta", 0.1118, 0.5793, 0.7536], ["Ta", 0.9191, 0.0205, 0.7555], ["O", 0.0803, 0.2052, 0.8648], ["Ta", 0.073, 0.336, 0.6435], ["O", 0.3651, 0.2117, 0.6007], ["O", 0.719, 0.0625, 0.953], ["N", 0.7465, 0.2688, 0.908], ["O", 0.4284, 0.1308, 0.8182], ["O", 0.9201, 0.5112, 0.5014], ["O", 0.0838, 0.4885, 0.628], ["O", 0.0699, 0.2407, 0.5987], ["N", 0.3644, 0.3851, 0.9736], ["O", 0.6014, 0.9758, 0.4952], ["O", 0.5693, 0.6544, 0.9911], ["O", 0.2956, 0.2914, 0.4994], ["O", 0.9114, 0.3409, 0.656], ["O", 0.8727, 0.6318, 0.8453], ["N", 0.8811, 0.3374, 0.8182], ["O", 0.7624, 0.6292, 0.5589], ["O", 0.4707, 0.0448, 0.7339], ["O", 0.8477, 0.3717, 0.9799], ["Ta", 0.7441, 0.2681, 0.8465], ["O", 0.4927, 0.2885, 0.9037], ["O", 0.3437, 0.425, 0.5801], ["O", 0.7384, 0.4936, 0.6618], ["N", 0.746, 0.4453, 0.8598], ["O", 0.5871, 0.9055, 0.5984], ["O", 0.736, 0.3436, 0.5101], ["N", 0.0262, 0.0497, 0.801], ["O", 0.0544, 0.284, 0.7037], ["O", 0.7855, 0.4321, 0.5802], ["O", 0.3967, 0.7501, 0.9229], ["O", 0.9725, 0.815, 0.5614], ["O", 0.8286, 0.684, 0.7098], ["Ta", 0.137, 0.8115, 0.5603], ["O", 0.5818, 0.3396, 0.5957], ["O", 0.8727, 0.8686, 0.9698], ["Ta", 0.2152, 0.2888, 0.7249], ["O", 0.9122, 0.0958, 0.6906], ["Ta", 0.4203, 0.6208, 0.6808], ["O", 0.1174, 0.6028, 0.8686], ["O", 0.446, 0.4841, 0.6536], ["O", 0.1091, 0.1261, 0.4774], ["O", 0.9794, 0.0328, 0.5312], ["O", 0.9161, 0.912, 0.4675], ["Ta", 0.0485, 0.1776, 0.5401], ["Ta", 0.5292, 0.0216, 0.8402], ["O", 0.7931, 0.6755, 0.9247], ["O", 0.9432, 0.4715, 0.9169], ["O", 0.6035, 0.0137, 0.672], ["O", 0.3969, 0.6318, 0.7394], ["Ta", 0.6062, 0.9591, 0.7422], ["O", 0.5678, 0.6357, 0.8912], ["O", 0.9843, 0.5483, 0.7841], ["Ta", 0.4173, 0.1077, 0.6835], ["Ta", 0.4713, 0.8974, 0.9341], ["Ta", 0.2145, 0.4592, 0.8461], ["O", 0.582, 0.5767, 0.7143], ["O", 0.0575, 0.6186, 0.702], ["O", 0.0375, 0.2174, 0.955]]}, "structure_after_r2scan": {"lattice_angstrom": [[11.814, 0.0, 0.0], [0.0, 11.814, 0.0], [0.0, 0.0, 32.418]], "sites_fractional": [["Ga", 0.0278, 0.9998, 0.447], ["Ga", 0.2252, 0.1992, 0.4537], ["Ga", 0.0711, 0.4204, 0.4824], ["Ga", 0.2633, 0.7862, 0.457], ["Ga", 0.4967, 0.937, 0.4498], ["Ga", 0.7426, 0.2727, 0.4526], ["Ga", 0.5372, 0.5056, 0.4559], ["Ga", 0.7996, 0.7804, 0.4458], ["As", 0.1339, 0.3584, 0.4133], ["Sb", 0.3907, 0.1091, 0.4127], ["As", 0.1387, 0.8769, 0.4034], ["Sb", 0.3811, 0.6278, 0.4164], ["As", 0.6256, 0.3783, 0.4053], ["Sb", 0.8718, 0.1295, 0.4129], ["As", 0.6392, 0.8612, 0.4039], ["Sb", 0.9066, 0.6115, 0.4138], ["Ga", 0.0069, 0.2521, 0.3653], ["Ga", 0.2497, 0.0071, 0.3623], ["Ga", 0.0095, 0.7479, 0.364], ["Ga", 0.2472, 0.5012, 0.3682], ["Ga", 0.5058, 0.2451, 0.3642], ["Ga", 0.7409, 0.0044, 0.3636], ["Ga", 0.5073, 0.7419, 0.3636], ["Ga", 0.7559, 0.5167, 0.365], ["As", 0.125, 0.125, 0.3189], ["Sb", 0.375, 0.375, 0.3189], ["As", 0.125, 0.625, 0.3189], ["Sb", 0.375, 0.875, 0.3189], ["As", 0.625, 0.125, 0.3189], ["Sb", 0.875, 0.375, 0.3189], ["As", 0.625, 0.625, 0.3189], ["Sb", 0.875, 0.875, 0.3189], ["Ga", 0.0087, 0.0, 0.2733], ["Ga", 0.2413, 0.25, 0.2733], ["Ga", 0.0087, 0.5, 0.2733], ["Ga", 0.2413, 0.75, 0.2733], ["Ga", 0.5087, 0.0, 0.2733], ["Ga", 0.7413, 0.25, 0.2733], ["Ga", 0.5087, 0.5, 0.2733], ["Ga", 0.7413, 0.75, 0.2733], ["As", 0.125, 0.375, 0.2278], ["Sb", 0.375, 0.125, 0.2278], ["As", 0.125, 0.875, 0.2278], ["Sb", 0.375, 0.625, 0.2278], ["As", 0.625, 0.375, 0.2278], ["Sb", 0.875, 0.125, 0.2278], ["As", 0.625, 0.875, 0.2278], ["Sb", 0.875, 0.625, 0.2278], ["Ga", 0.0087, 0.25, 0.1822], ["Ga", 0.2413, 0.0, 0.1822], ["Ga", 0.0087, 0.75, 0.1822], ["Ga", 0.2413, 0.5, 0.1822], ["Ga", 0.5087, 0.25, 0.1822], ["Ga", 0.7413, 0.0, 0.1822], ["Ga", 0.5087, 0.75, 0.1822], ["Ga", 0.7413, 0.5, 0.1822], ["As", 0.125, 0.125, 0.1367], ["Sb", 0.375, 0.375, 0.1367], ["As", 0.125, 0.625, 0.1367], ["Sb", 0.375, 0.875, 0.1367], ["As", 0.625, 0.125, 0.1367], ["Sb", 0.875, 0.375, 0.1367], ["As", 0.625, 0.625, 0.1367], ["Sb", 0.875, 0.875, 0.1367], ["Ga", 0.0001, 0.0147, 0.0893], ["Ga", 0.2361, 0.2461, 0.0913], ["Ga", 0.0124, 0.4992, 0.0904], ["Ga", 0.2313, 0.7522, 0.0922], ["Ga", 0.5069, 0.0091, 0.0909], ["Ga", 0.7437, 0.2417, 0.0905], ["Ga", 0.5018, 0.5116, 0.0935], ["Ga", 0.7424, 0.7462, 0.0913], ["As", 0.1152, 0.3622, 0.0453], ["Sb", 0.3708, 0.1297, 0.0431], ["As", 0.1246, 0.8817, 0.0449], ["Sb", 0.3523, 0.6171, 0.0476], ["As", 0.6122, 0.3774, 0.0528], ["Sb", 0.8515, 0.1078, 0.0389], ["As", 0.6293, 0.8802, 0.0485], ["Sb", 0.8725, 0.6175, 0.0428], ["Ga", 0.9631, 0.2644, 0.0], ["Ga", 0.2694, 0.9735, 0.9988], ["Ga", 0.9665, 0.793, 0.0079], ["Ga", 0.2571, 0.4591, 0.0022], ["Ga", 0.4723, 0.2984, 0.0045], ["Ga", 0.73, 0.9191, 0.9815], ["Ga", 0.4898, 0.7596, 0.017], ["Ga", 0.7489, 0.4581, 0.0065], ["N", 0.6212, 0.8301, 0.9443], ["O", 0.2729, 0.616, 0.661], ["Ta", 0.8373, 0.4804, 0.8056], ["Ta", 0.6128, 0.9865, 0.5474], ["Ta", 0.7973, 0.56, 0.611], ["O", 0.7449, 0.1992, 0.6934], ["O", 0.0637, 0.7721, 0.6466], ["Ta", 0.7522, 0.2392, 0.5706], ["O", 0.8905, 0.1963, 0.5512], ["Ta", 0.3209, 0.0238, 0.5852], ["O", 0.0335, 0.0056, 0.8926], ["O", 0.1341, 0.7209, 0.7676], ["O", 0.4486, 0.011, 0.554], ["O", 0.7726, 0.9573, 0.5558], ["Ta", 0.0815, 0.5368, 0.9201], ["O", 0.8394, 0.8662, 0.8741], ["O", 0.268, 0.2144, 0.9136], ["O", 0.206, 0.0153, 0.9497], ["O", 0.9689, 0.8641, 0.7209], ["Ta", 0.944, 0.9771, 0.8449], ["O", 0.8492, 0.9258, 0.7947], ["Ta", 0.4196, 0.6591, 0.8696], ["Ta", 0.7854, 0.4816, 0.5172], ["O", 0.1812, 0.4141, 0.8994], ["O", 0.1503, 0.5382, 0.9701], ["O", 0.579, 0.2255, 0.9733], ["Ta", 0.3611, 0.3467, 0.9117], ["O", 0.2642, 0.1194, 0.7019], ["O", 0.7033, 0.6776, 0.6279], ["O", 0.2343, 0.8902, 0.5764], ["N", 0.8318, 0.406, 0.7372], ["N", 0.5963, 0.9374, 0.7932], ["N", 0.3643, 0.513, 0.8781], ["O", 0.0203, 0.6884, 0.9204], ["O", 0.4846, 0.4319, 0.7895], ["O", 0.2013, 0.4814, 0.5068], ["O", 0.7683, 0.1365, 0.6161], ["O", 0.6796, 0.5378, 0.4804], ["O", 0.4957, 0.7212, 0.6521], ["O", 0.6551, 0.0986, 0.8629], ["O", 0.2306, 0.5642, 0.8], ["Ta", 0.4491, 0.2682, 0.8038], ["O", 0.4025, 0.8851, 0.9836], ["Ta", 0.6365, 0.8211, 0.6462], ["O", 0.6169, 0.8032, 0.7107], ["O", 0.2932, 0.7581, 0.844], ["O", 0.3819, 0.8689, 0.4746], ["Ta", 0.3266, 0.3977, 0.523], ["O", 0.4941, 0.6641, 0.814], ["O", 0.2017, 0.4303, 0.7369], ["Ta", 0.4538, 0.3134, 0.6233], ["O", 0.4955, 0.0402, 0.9163], ["O", 0.6884, 0.4907, 0.9509], ["Ta", 0.9231, 0.7745, 0.6768], ["O", 0.2122, 0.1079, 0.5558], ["O", 0.3711, 0.2614, 0.7548], ["O", 0.7572, 0.0047, 0.7289], ["O", 0.9325, 0.6166, 0.6301], ["Ta", 0.8802, 0.268, 0.709], ["O", 0.6994, 0.5472, 0.7766], ["O", 0.331, 0.3222, 0.8383], ["O", 0.171, 0.6466, 0.5843], ["O", 0.2313, 0.3119, 0.6651], ["O", 0.8726, 0.126, 0.8427], ["Ta", 0.7801, 0.0518, 0.6659], ["O", 0.4854, 0.8699, 0.8674], ["O", 0.6447, 0.1426, 0.5441], ["O", 0.3594, 0.9682, 0.641], ["Ta", 0.6452, 0.6627, 0.9391], ["O", 0.458, 0.4578, 0.5018], ["N", 0.8083, 0.8709, 0.6541], ["Ta", 0.1559, 0.7144, 0.8251], ["O", 0.912, 0.1701, 0.7578], ["O", 0.07, 0.2923, 0.5153], ["Ta", 0.7914, 0.4075, 0.9162], ["Ta", 0.8819, 0.878, 0.526], ["O", 0.0331, 0.8036, 0.8453], ["Ta", 0.9021, 0.7248, 0.8811], ["Ta", 0.5268, 0.5685, 0.7708], ["Ta", 0.6201, 0.1524, 0.9262], ["O", 0.4771, 0.2341, 0.6755], ["O", 0.1035, 0.3696, 0.8186], ["O", 0.7774, 0.778, 0.5019], ["Ta", 0.1223, 0.6177, 0.6386], ["N", 0.1679, 0.7576, 0.5009], ["O", 0.6172, 0.2628, 0.8104], ["Ta", 0.1292, 0.1258, 0.9179], ["O", 0.1428, 0.2132, 0.7711], ["Ta", 0.0212, 0.2136, 0.8114], ["Ta", 0.7481, 0.5279, 0.7117], ["Ta", 0.1155, 0.5612, 0.7503], ["Ta", 0.927, 0.9995, 0.753], ["O", 0.089, 0.1918, 0.8623], ["Ta", 0.0783, 0.3117, 0.6423], ["O", 0.3744, 0.1632, 0.616], ["O", 0.7114, 0.0477, 0.9508], ["N", 0.7505, 0.2538, 0.9058], ["O", 0.4369, 0.113, 0.8212], ["O", 0.9299, 0.478, 0.4972], ["O", 0.0912, 0.4622, 0.6248], ["O", 0.0717, 0.2097, 0.5996], ["N", 0.3697, 0.3825, 0.9697], ["O", 0.6002, 0.9518, 0.4938], ["O", 0.5789, 0.6461, 0.9911], ["O", 0.3094, 0.2634, 0.4968], ["O", 0.9164, 0.3185, 0.6533], ["O", 0.8737, 0.6181, 0.8396], ["N", 0.8865, 0.3239, 0.8146], ["O", 0.7892, 0.6054, 0.5551], ["O", 0.474, 0.0244, 0.7225], ["O", 0.8514, 0.3638, 0.9779], ["Ta", 0.7521, 0.2507, 0.8443], ["O", 0.4968, 0.2792, 0.8995], ["O", 0.3528, 0.37, 0.5798], ["O", 0.7439, 0.4712, 0.6582], ["N", 0.7549, 0.4308, 0.8581], ["O", 0.5967, 0.8758, 0.5945], ["O", 0.7386, 0.3209, 0.5073], ["N", 0.036, 0.0293, 0.7981], ["O", 0.0575, 0.2662, 0.7023], ["O", 0.7838, 0.4078, 0.5767], ["O", 0.3928, 0.7402, 0.9203], ["O", 0.9719, 0.7823, 0.5584], ["O", 0.8353, 0.6595, 0.7066], ["Ta", 0.1351, 0.7801, 0.5537], ["O", 0.5902, 0.2995, 0.5991], ["O", 0.8711, 0.8621, 0.9744], ["Ta", 0.2182, 0.2694, 0.7248], ["O", 0.926, 0.0699, 0.6882], ["Ta", 0.4282, 0.5992, 0.677], ["O", 0.1232, 0.5878, 0.8623], ["O", 0.456, 0.4627, 0.6496], ["O", 0.1146, 0.1039, 0.4781], ["O", 0.9964, 0.003, 0.5346], ["O", 0.9168, 0.8999, 0.4671], ["Ta", 0.0591, 0.1521, 0.5404], ["Ta", 0.5405, 0.0023, 0.8407], ["O", 0.798, 0.6665, 0.9208], ["O", 0.9482, 0.4566, 0.9132], ["O", 0.6226, 0.9856, 0.6655], ["O", 0.4005, 0.612, 0.7352], ["Ta", 0.6092, 0.9444, 0.7355], ["O", 0.5706, 0.6276, 0.8911], ["O", 0.9852, 0.5319, 0.7793], ["Ta", 0.3992, 0.0909, 0.6764], ["Ta", 0.4756, 0.8813, 0.9293], ["Ta", 0.2198, 0.447, 0.8415], ["O", 0.5851, 0.5545, 0.7109], ["O", 0.0651, 0.5991, 0.698], ["O", 0.042, 0.2069, 0.9538]]}, "definitions": "The barrier for holes is the channel's valence edge less the insulator's, and that for electrons is the insulator's conduction edge less the channel's. By our own rule, the glass's valence edge passes over one filled level for every 20 anions, which in oxides usually puts it 0.2 to 0.7 eV under the highest, and with nitrogen can put it further. Its conduction edge passes over up to as many empty levels that are spread over fewer than ten atoms.", "run_times": ["r²SCAN and HSE06 on the channel's crystal in our DFT code (8 atoms): 91 s on 16 vCPUs (AMD EPYC).", "melt, quench and vibrations of the glass with PET-MAD, 6 runs (98 atoms): 808 to 2,066 s each on 4 vCPUs (AMD EPYC, Intel Xeon).", "r²SCAN relaxation of the glass in our DFT code, 6 runs (98 atoms): 106 to 384 s each on 16 vCPUs (AMD EPYC).", "levels of the glass in our DFT code, once with HSE06 and twice with dielectric-dependent PBE0, 6 runs (98 atoms): 179 to 394 s each on 16 vCPUs (AMD EPYC).", "melt and quench of the insulator on the channel with PET-MAD, 10 runs (238 atoms): 737 to 4,923 s each on 16 vCPUs (AMD EPYC, Intel Xeon).", "r²SCAN relaxation of the stack in our DFT code, 10 runs (238 atoms): 312 to 1,064 s each on 16 vCPUs (AMD EPYC, Intel Xeon)."]}